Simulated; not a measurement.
{"property": "hyperfine couplings of a paramagnetic defect, as ESR and ENDOR would see them", "host": "hafnon, HfSiO₄", "formula": "HfSiO4", "defect": "a vacancy of Hf next to a vacancy of O", "symbol": "v_Hf–v_O", "charge": -3, "spin_S": "1/2", "method": "Every coupling is calculated by DFT, and not measured, in the plane-wave PAW program VASP 6.6.1 (a patched build), with the tensors as in Szász, Hornos, Marsman and Gali (Phys. Rev. B 88, 075202). Each is under its method's name: the screened hybrid HSE06; DD-PBE0, an unscreened hybrid with a share of 1/ε∞ = 0.269 of exact exchange (with ε∞ from r²SCAN in our DFT code); the meta-GGA r²SCAN; or the GGA PBEsol. With less exact exchange a trapped carrier tends to spread further. The cell has 180 sites, on r²SCAN's lattice from our DFT code, with the Γ point alone, a cutoff of 400 eV and the PAW files Hf_sv, O and Si_GW. The starting structure and the spin came from an earlier search over sites, shapes and spins, in r²SCAN and HSE06 in our DFT code. HSE06 relaxed it at that spin, aiming at forces under 0.05 eV/Å. Each method was then made self-consistent at that one structure and spin, from HSE06's orbitals. The contact term includes VASP's perturbative term for the core's polarisation at O, which VASP finds with a GGA's potential in every method. It leaves out the frozen core's polarisation at Hf and Si. No quadrupole coupling is given for Hf, as the field gradient there depends too much on the PAW file or on spin–orbit coupling. The calculation is scalar-relativistic, with no spin–orbit coupling, and so has no g shift and no orbital term. It has no vibrations either. Nuclear spins, moments and abundances are from EasySpin's table, after Stone (IAEA INDC(NDS)-0658 and 0650).", "lab_check": "For nuclei other than transition-metal guests' own, the method passed its check against 73 measured couplings of 45 centres: HSE06's median error in a coupling's size was 7%, with 65 within 30%. DD-PBE0's was 7%, r²SCAN's 10% and PBEsol's 19%. HSE06's median error in 16 measured quadrupole couplings' sizes was 8%, and 58 of 71 centres had the point group of their source's model. Signs weren't checked, and many of the measured values were read from abstracts or from others' tables. Another 8 measured centres have no finished calculation.", "known_error": "In tests in HSE06 on a few centres, the largest coupling of the atom with the most spin changed by up to 7% in a cell twice as large (5 centres, in SiC, AlN, Si₃N₄ and HfO₂), by up to 3% with a higher cutoff and finer grids (9 centres), and by under 1% when relaxed further (10). In the first two of those tests, weaker couplings changed by up to 11% and 6%. All of those were at the Γ point. For five more centres in smaller cells of InGaZnO₄, In₂O₃ and ZnO, three of them at a mean-value point, the higher cutoff and finer grids changed none by over 4%. In narrower gaps the spin reaches further, and the errors are larger: for Se⁺ in Si, in PBEsol, 512 sites on a mesh changed the nearest Si's coupling by about 20%, and a weaker one by over a factor of two. Each PAW file was tested on a few small radicals or free ions, against all-electron X2C in PySCF in the same functional, with the coupling's operator by our own code. Each isotope below has VASP's error in a for the worst test with s-like spin, and for the worst with pure p or d spin, whose a comes from polarisation alone, where there was such a test. Those errors are percentages of the all-electron HSE06 value, and a positive one lies on the side away from zero. With p or d spin, much of r²SCAN's and PBEsol's difference from HSE06 in a is this error in the core's treatment, so b and the atoms' spins compare the functionals more fairly. The field gradients weren't tested in that way. Quadrupole couplings of B, Zn, Ga, Ge and In may be somewhat off. Searching 61 defects again, with three times the random moves, found a lower state at 7 of their 183 stable charges (4%).", "definitions": "Couplings are for H = S·A·I, with the state's whole spin S, and include the sign of the isotope's magnetic moment. The isotropic part a is the contact term. The axial part b is half of the dipolar principal value of largest size, so an axial tensor has a + 2b along its axis and a − b across it. At g = 2, 28.0 MHz splits a line by 1 mT. Vzz is the electric field gradient's principal value of largest size, and η is |Vxx − Vyy|/|Vzz|. In the methods other than HSE06, b and Vzz are from the principal values whose axes lie nearest to HSE06's. An atom's spin is the net spin, in electrons, of all the space that is nearer to it than to any other atom, so a vacancy's is shared among its neighbours. The parts by angular momentum are those within its PAW sphere, which misses much of a diffuse orbital and can take in some of a neighbour's. Places are in Å from the defect's middle. They and the axes are in the Cartesian frame of the primitive cell below. A small v is a vacancy.", "structure_in_HSE06": {"in_words": "An 8-fold site of Hf is empty. A 3-fold site of O is empty. The two empty sites are 2.12 Å apart.", "atoms_as_element_x_y_z_spin": ["Si 2.20 0.00 1.30 0.62", "O -1.02 2.18 -0.57 0.00", "O -3.22 0.00 0.17 0.00", "O -1.01 -2.19 -0.58 0.00", "O 3.37 0.00 0.18 0.09", "Hf 2.24 0.00 -1.80 0.04", "O 0.32 0.00 -2.23 0.02", "O -0.99 -1.34 1.93 0.01", "O -0.98 1.33 1.93 0.01", "O -2.36 0.00 -2.36 0.00", "O 2.25 -1.22 2.38 0.06", "O 2.26 1.22 2.39 0.06", "O 2.22 2.05 -1.29 0.01", "O 2.22 -2.06 -1.29 0.01", "Si -0.99 0.00 -3.14 0.00"]}, "spin_on_all_atoms_by_element": {"HSE06": {"Hf": 0.06, "O": 0.31, "Si": 0.62}, "DD-PBE0": {"Hf": 0.06, "O": 0.31, "Si": 0.63}, "r²SCAN": {"Hf": 0.06, "O": 0.32, "Si": 0.62}, "PBEsol": {"Hf": 0.07, "O": 0.33, "Si": 0.59}}, "isotopes": {"²⁹Si": {"I": "1/2", "γ/2π_MHz/T": -8.465, "natural_abundance_percent": 4.6832, "tests_on_radicals": {"with s-like spin": {"all_electron_a_in_HSE06_MHz": -416, "VASP's_error_percent": {"HSE06": 1, "r²SCAN": -5, "PBEsol": 2}}, "with pure p spin": {"all_electron_a_in_HSE06_MHz": -145, "VASP's_error_percent": {"HSE06": 3, "r²SCAN": -15, "PBEsol": 8}}, "VASP's_error_in_b_in_HSE06_percent": -1}}, "¹⁷O": {"I": "5/2", "γ/2π_MHz/T": -5.774, "Q_barn": -0.0256, "natural_abundance_percent": 0.038, "tests_on_radicals": {"with s-like spin": {"all_electron_a_in_HSE06_MHz": -275, "VASP's_error_percent": {"HSE06": 3, "r²SCAN": 15, "PBEsol": 6}}, "with pure p spin": {"all_electron_a_in_HSE06_MHz": -58.8, "VASP's_error_percent": {"HSE06": 5, "r²SCAN": 69, "PBEsol": 19}}, "VASP's_error_in_b_in_HSE06_percent": 2}}, "¹⁷⁷Hf": {"I": "7/2", "γ/2π_MHz/T": 1.728, "Q_barn": 3.37, "natural_abundance_percent": 18.6, "tests_on_radicals": {"with pure d spin": "none", "with s-like spin": {"all_electron_a_in_HSE06_MHz": 511, "VASP's_error_percent": {"HSE06": 10, "r²SCAN": 10, "PBEsol": 12}}, "VASP's_error_in_b_in_HSE06_percent": -7}}}, "about_the_shells": "No symmetry was imposed on the runs. The approximate point group has those of the crystal's operations that keep the nearby atoms within 0.07 Å (0.2 Å in a flexible network, if its bonds match), and the main spins and their couplings within 15%, in HSE06 or on a mesh if one was run. Spins and tensors are averaged over it, since the supercell and its k-point often have less symmetry than the defect. Where they split like nuclei by more than that, the group found is too low. A shell is the nuclei of one element that lie about as far from the defect's middle and whose principal values match within about 5% of the largest, by symmetry or by chance. Its values are their mean, and its place, neighbours and axis are those of one of them. Only the defect's own atoms, those with the most spin and the most strongly coupled are given, and none that lies nearly as close to the defect's image in the next cell. The values are for one frozen structure, whose spin can be gathered on fewer atoms than ESR finds. A real centre that hops or tunnels between like distortions shows their average, and one on another of the host's sites may differ.", "approximate_point_group": "Cs", "shells": [{"nucleus": "²⁹Si", "count": 1, "role": "the one with the most spin in HSE06", "place_Å": "2.20 0.00 1.30", "neighbours": "3 O at 1.63 Å", "spin_on_each_atom": {"HSE06": 0.622, "DD-PBE0": 0.623, "r²SCAN": 0.616, "PBEsol": 0.585}, "spin_in_its_sphere_in_HSE06": {"s": 0.093, "p": 0.148, "d": 0.022}, "isotropic_a_MHz": {"HSE06": -845, "DD-PBE0": -848, "r²SCAN": -855, "PBEsol": -795}, "axial_b_MHz": {"HSE06": -53.1, "DD-PBE0": -53.3, "r²SCAN": -52.3, "PBEsol": -48.5}, "principal_values_in_HSE06_MHz": [-951, -792, -791], "axis_of_b_in_HSE06": "0.84 0.00 0.55"}, {"nucleus": "¹⁷O", "count": 1, "place_Å": "3.37 0.00 0.18", "from_the_nearest_atom_with_the_most_spin_Å": 1.63, "neighbours": "1 Si at 1.63 Å and 2 Hf at 2.19 to 2.28 Å", "spin_on_each_atom": {"HSE06": 0.095, "DD-PBE0": 0.095, "r²SCAN": 0.094, "PBEsol": 0.095}, "spin_in_its_sphere_in_HSE06": {"s": 0.009, "p": 0.066}, "isotropic_a_MHz": {"HSE06": -79.2, "DD-PBE0": -79.8, "r²SCAN": -82.2, "PBEsol": -74.7}, "core's_part_of_a_in_HSE06_MHz": 10.4, "axial_b_MHz": {"HSE06": -14.9, "DD-PBE0": -14.9, "r²SCAN": -15.1, "PBEsol": -14.4}, "principal_values_in_HSE06_MHz": [-109, -65.3, -63.4], "axis_of_b_in_HSE06": "1.00 0.00 -0.09", "quadrupole_coupling_eQVzz/h_MHz": {"HSE06": 3.35, "DD-PBE0": 3.34, "r²SCAN": 3.15, "PBEsol": 3.09}, "η_in_HSE06": 0.95}, {"nucleus": "¹⁷O", "count": 2, "place_Å": "2.26 1.22 2.39", "from_the_nearest_atom_with_the_most_spin_Å": 1.63, "neighbours": "1 Si at 1.63 Å and 2 Hf at 2.12 to 2.26 Å", "spin_on_each_atom": {"HSE06": 0.058, "DD-PBE0": 0.058, "r²SCAN": 0.058, "PBEsol": 0.059}, "spin_in_its_sphere_in_HSE06": {"s": 0.005, "p": 0.044}, "isotropic_a_MHz": {"HSE06": -38.5, "DD-PBE0": -38.7, "r²SCAN": -40.8, "PBEsol": -35.5}, "core's_part_of_a_in_HSE06_MHz": 7.34, "axial_b_MHz": {"HSE06": -9.85, "DD-PBE0": -9.88, "r²SCAN": -10.0, "PBEsol": -9.6}, "principal_values_in_HSE06_MHz": [-58.2, -28.9, -28.3], "axis_of_b_in_HSE06": "0.57 0.31 0.77", "quadrupole_coupling_eQVzz/h_MHz": {"HSE06": -3.0, "DD-PBE0": -3.0, "r²SCAN": -2.83, "PBEsol": -2.76}, "η_in_HSE06": 0.83}, {"nucleus": "¹⁷⁷Hf", "count": 1, "place_Å": "5.52 0.00 -0.21", "from_the_nearest_atom_with_the_most_spin_Å": 3.65, "neighbours": "8 O at 2.11 to 2.26 Å", "spin_on_each_atom": {"HSE06": 0.012, "DD-PBE0": 0.012, "r²SCAN": 0.013, "PBEsol": 0.014}, "spin_in_its_sphere_in_HSE06": {"s": 0.001, "p": 0.001, "d": 0.01}, "isotropic_a_MHz": {"HSE06": 31.3, "DD-PBE0": 31.1, "r²SCAN": 31.6, "PBEsol": 34.7}, "axial_b_MHz": {"HSE06": 2.23, "DD-PBE0": 2.22, "r²SCAN": 2.15, "PBEsol": 2.47}, "principal_values_in_HSE06_MHz": [35.7, 29.2, 29.0], "axis_of_b_in_HSE06": "0.99 0.00 -0.13"}, {"nucleus": "¹⁷⁷Hf", "count": 1, "place_Å": "2.24 0.00 -1.80", "from_the_nearest_atom_with_the_most_spin_Å": 3.11, "neighbours": "7 O at 1.97 to 2.28 Å", "spin_on_each_atom": {"HSE06": 0.043, "DD-PBE0": 0.042, "r²SCAN": 0.042, "PBEsol": 0.051}, "spin_in_its_sphere_in_HSE06": {"p": 0.001, "d": 0.015}, "isotropic_a_MHz": {"HSE06": 3.72, "DD-PBE0": 3.72, "r²SCAN": 2.72, "PBEsol": 10.1}, "axial_b_MHz": {"HSE06": 2.41, "DD-PBE0": 2.4, "r²SCAN": 2.41, "PBEsol": 2.87}, "principal_values_in_HSE06_MHz": [8.54, 1.41, 1.21], "axis_of_b_in_HSE06": "0.73 0.00 -0.68"}, {"nucleus": "¹⁷O", "count": 2, "place_Å": "-0.98 1.33 1.93", "from_the_nearest_atom_with_the_most_spin_Å": 3.5, "neighbours": "1 Si at 1.58 Å and 1 Hf at 1.97 Å", "spin_on_each_atom": {"HSE06": 0.014, "DD-PBE0": 0.014, "r²SCAN": 0.015, "PBEsol": 0.015}, "spin_in_its_sphere_in_HSE06": {"p": 0.005}, "isotropic_a_MHz": {"HSE06": -3.47, "DD-PBE0": -3.49, "r²SCAN": -4.17, "PBEsol": -3.39}, "core's_part_of_a_in_HSE06_MHz": 0.85, "axial_b_MHz": {"HSE06": -1.32, "DD-PBE0": -1.31, "r²SCAN": -1.51, "PBEsol": -1.35}, "principal_values_in_HSE06_MHz": [-6.11, -2.19, -2.13], "axis_of_b_in_HSE06": "0.81 -0.39 -0.43", "quadrupole_coupling_eQVzz/h_MHz": {"HSE06": -3.74, "DD-PBE0": -3.75, "r²SCAN": -3.49, "PBEsol": -3.37}, "η_in_HSE06": 0.57}, {"nucleus": "¹⁷O", "count": 2, "place_Å": "2.22 -2.06 -1.29", "from_the_nearest_atom_with_the_most_spin_Å": 3.31, "neighbours": "1 Si at 1.63 Å and 2 Hf at 2.12 to 2.29 Å", "spin_on_each_atom": {"HSE06": 0.015, "DD-PBE0": 0.015, "r²SCAN": 0.015, "PBEsol": 0.016}, "spin_in_its_sphere_in_HSE06": {"p": 0.005}, "isotropic_a_MHz": {"HSE06": -2.8, "DD-PBE0": -2.83, "r²SCAN": -3.49, "PBEsol": -2.45}, "core's_part_of_a_in_HSE06_MHz": 0.79, "axial_b_MHz": {"HSE06": -1.27, "DD-PBE0": -1.27, "r²SCAN": -1.46, "PBEsol": -1.3}, "principal_values_in_HSE06_MHz": [-5.33, -1.6, -1.46], "axis_of_b_in_HSE06": "-0.42 0.50 0.76", "quadrupole_coupling_eQVzz/h_MHz": {"HSE06": 3.03, "DD-PBE0": 3.02, "r²SCAN": 2.8, "PBEsol": 2.78}, "η_in_HSE06": 1.0}, {"nucleus": "¹⁷O", "count": 1, "place_Å": "0.32 0.00 -2.23", "from_the_nearest_atom_with_the_most_spin_Å": 4.0, "neighbours": "1 Si at 1.60 Å and 1 Hf at 1.97 Å", "spin_on_each_atom": {"HSE06": 0.017, "DD-PBE0": 0.017, "r²SCAN": 0.019, "PBEsol": 0.02}, "spin_in_its_sphere_in_HSE06": {"p": 0.007}, "isotropic_a_MHz": {"HSE06": -2.45, "DD-PBE0": -2.47, "r²SCAN": -3.7, "PBEsol": -1.77}, "core's_part_of_a_in_HSE06_MHz": 1.12, "axial_b_MHz": {"HSE06": -1.44, "DD-PBE0": -1.42, "r²SCAN": -1.71, "PBEsol": -1.6}, "principal_values_in_HSE06_MHz": [-5.33, -1.18, -0.84], "axis_of_b_in_HSE06": "-0.29 0.00 0.96", "quadrupole_coupling_eQVzz/h_MHz": {"HSE06": -3.65, "DD-PBE0": -3.66, "r²SCAN": -3.39, "PBEsol": -3.25}, "η_in_HSE06": 0.07}], "agreement_between_methods": {"about": "Each is against HSE06. The overlap is 1 − Σ|s − s′|/Σ(|s| + |s′|) over all atoms, and is 1 where their spins are the same. The counts and the mean are over the shells above that have a principal value of 5 MHz or more in HSE06, and the mean is of the changes' sizes, in the principal value whose axis lies nearest to that of HSE06's largest. DD-PBE0 has nearly HSE06's share of exact exchange in this host, so their agreement is little test.", "DD-PBE0": {"overlap_of_the_atoms'_spins": 1.0, "shells_with_the_same_sign_of_a": "8 of 8", "same_strongest_shell": true, "mean_change_in_the_largest_principal_value_percent": 0}, "r²SCAN": {"overlap_of_the_atoms'_spins": 0.99, "shells_with_the_same_sign_of_a": "8 of 8", "same_strongest_shell": true, "mean_change_in_the_largest_principal_value_percent": 12}, "PBEsol": {"overlap_of_the_atoms'_spins": 0.96, "shells_with_the_same_sign_of_a": "8 of 8", "same_strongest_shell": true, "mean_change_in_the_largest_principal_value_percent": 16}}, "host_crystal": {"space_group": "I4_1/amd", "primitive_cell_Å": ["3.2906 3.2906 2.9854", "-3.2906 -3.2906 2.9854", "3.2906 -3.2906 -2.9854"], "supercell_matrix": [[3, 1, 1], [-1, 0, 2], [-2, -3, -2]], "nearest_image_Å": 13.7}, "run_times": ["a rough start in PBEsol or PBEsol+U, an HSE06 relaxation, and the couplings in HSE06 and then in the three other methods, in VASP (178 atoms): 9,093 s on 16 vCPUs (AMD EPYC)."]}